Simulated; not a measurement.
{"defect": "a dangling bond on Ge, backed by two Si and one Ge", "passivant": "H", "place": "0.9 Å into the Si₀.₂₅Ge₀.₇₅ from interface 1, relaxed Si₀.₂₅Ge₀.₇₅(001) under SiO₂", "stack": "SiO₂ on relaxed Si₀.₂₅Ge₀.₇₅(001)", "series": ["one dangling bond's passivants (at H106, a dangling bond on Ge, backed by two Si and one Ge) in a stack of SiO₂ on relaxed Si₀.₂₅Ge₀.₇₅(001), by the passivant", "H on the dangling bonds in a stack of SiO₂ on relaxed Si₀.₂₅Ge₀.₇₅(001)", "H, at the dangling bond that H106 leaves in a stack of SiO₂ on relaxed Si₀.₇₅Ge₀.₂₅(001), and in stacks of the same bonding, by the channel's share of Ge"], "model": "The clean cell has 212 atoms and is 11.2 × 11.2 Å in the plane. It repeats 18 Å of Si₀.₂₅Ge₀.₇₅ and 12 Å of amorphous SiO₂, with no vacuum. In the plane the Si₀.₂₅Ge₀.₇₅ has r²SCAN's lattice constant (a = 5.611 Å). The alloy is ordered, but its atoms that bond to the film's anions are all Si, and those that bear H are Ge. Its band edges are those of a 16-atom cell of another order, which in r²SCAN lay within 0.06 eV (about 10% of the gap) of the mean of six random 64-atom ones. The film is one small, fully bonded network of about 2.2 g/cm³, which stands in for the glass. The channel's atoms with one, two and three bonds to O number 5, 2 and 1 at interface 1, and 4, 3 and 2 at interface 2. The cell has the bonds of a model of SiO₂ on relaxed Si₀.₅Ge₀.₅(001). That is one of 48 networks that were annealed by switching bonds under a model of springs, with four H atoms on chosen sorts of site. The learned potential PET-MAD relaxed the lowest, and r²SCAN chose among eight for a low energy, a clean gap, a small field in the channel and a usual density. The cell was aged until 47 anneals and pushes with PET-MAD proposed nothing that r²SCAN put 0.01 eV lower. r²SCAN then relaxed its atoms and its period. A real interface has many local structures, and this is only one. The alloy's order has two planes of pure Ge and two of half Ge in turn, which a trend with depth will follow.", "method": "Plane-wave PAW DFT in our DFT code, with waves that fade out about a cutoff of 510 eV and end at 561, the one k-point (¼, ¼, ¼) and 0.01 eV of Gaussian smearing. The meta-GGA r²SCAN and the screened hybrid HSE06 each relaxed all the atoms, at a fixed lattice. The learned potential PET-MAD, which knows no charge, relaxed 10 starts of the bare defect and 12 with the passivant, and proposed their forms. Rough neutral single points, and then the relaxed states' orbitals, suggested which charges could be stable with the Fermi level between about -1.6 and 2.5 eV on HSE06's scale below. No charge past ±4 was tried, nor past ±2 in a cell that differs from the clean one only by an O atom or an added H. r²SCAN relaxed the likeliest forms, and any that were built by rule, with the charge +1, 0 or −1 when bare and 0 with the passivant. In each charge that the passivated one held, it also relaxed any new form among the lowest two that another learned potential found from those forms and 32 or more distortions. HSE06 relaxed the lowest of them, and further starts. Each charge's lowest state was then solved again with a free spin and a search for lower electronic states. A charge counts only if it stays at the defect, and its periodic images are removed by this study's own solution of Komsa and Pasquarello's model for layered dielectrics. The single points are only of the charges that HSE06 holds. So small a cell can't show a shallow level. A layer's band edges are calculated apart, in the same functional on a k-mesh, and lined up by the potential at its inner atoms. They are the bulk material's, and lack a thin layer's confinement, though a monolayer's are those of the lone sheet. A crystal's have r²SCAN's shift from spin–orbit coupling, which nothing else has, and a glass's lie in the tails of its bands. No energy has vibrations or temperature.", "known_errors": "Against 10 measured activation energies of H₂'s reaction with dangling bonds and of the H's loss, with zero-point terms, HSE06 was 0.35 eV off on average (16% of their size). That missed our marks, but beat predicting no change between like cases. The others' mean misses were: HISS 0.36 eV (17%), r²SCAN 0.39 eV (18%). At the Si and Ge of a channel, its barriers counted from H₂ in the gas were on average 0.33 eV too low (21%), and its energies to free an H atom 0.48 eV too high (18%). Some of the measured barriers count from H₂ dissolved in the oxide, which could move that first error by 0.1 eV (6%) either way. Those are all in Si, SiGe, SiC or SiO₂, and no other material's, passivant's or step's energy was checked. r²SCAN's anharmonic X–H stretches were on average 2.6% from 12 measured ones, some of them on free surfaces. That failed our check, as it did no better between like cases than predicting no change. Against 10 measured levels of dangling bonds at Si and SiC under SiO₂, HSE06 was 0.58 eV off on average (28% of the gap). That failed our check, as it did no better between like cases than predicting no change. On Si its +1/0 levels were on average 0.31 eV too low (28%), and its 0/−1 levels 0.13 eV too high (12%). On SiC those of a C adatom over a second-layer C, which may not be the measured centre, were 2.01 eV too high (62%). Against 46 measured levels of main-group defects in bulk crystals, placed in the middle of such stacks' channels, HSE06 gave a value for 43, and was 0.13 eV off on average (7% of the gap). That missed our marks, but beat predicting no change between like cases. Against 24 measured levels of transition metals placed likewise, HSE06 was 0.18 eV off on average (13% of the gap). That passed our check. Against 9 measured levels in insulators, which are less surely assigned, HSE06 gave a value for 7, and was 0.54 eV off on average (8% of the insulator's calculated gap), mostly too low. That missed our marks, but beat predicting no change between like cases. Against 36 measured valence offsets at insulators, HSE06 was 0.73 eV off on average (36% of their size), mostly too low. That missed our marks, but beat predicting no change between like cases. HSE06's isotropic hyperfine couplings were a median of 22% from 9 measured ones. That missed our marks, but beat predicting no change between like cases. This stack's HSE06 barrier for electrons from Si₀.₂₅Ge₀.₇₅ into amorphous SiO₂, as a mean over its interfaces, is 0.81 eV (26%) under one laboratory's measurement. A 4×4 k-mesh moved r²SCAN's formation energies of seven defects by up to 0.03 eV (about 1%) in a stack on Si that is 12 Å wide, and a Si vacancy's by 0.18 eV (about 5%) in one of 11 Å. The search for forms had one round unless the method says two, and it can miss a lower one, above all in a glass. After one round, a harder search put some charge over 0.1 eV lower in r²SCAN in 18 of 70 random defects, by 0.55 eV on average (19% of those formation energies) and up to 1.3. After two, a third round did so in 8 of 50 others, by 0.47 eV on average (23% of those formation energies) and up to 1.0. A state with fewer than two unpaired electrons had our DFT code's light search for lower electronic states, and its standard one lowered none of 180 such states. In 139 defects, VASP's r²SCAN levels on the same structures differed by 0.02 eV on average (0.8% of the first layer's HSE06 gap). In 73 cases drawn at random, a wider search from another seed found a passivated form over 0.1 eV lower in r²SCAN for 21, by up to 3.44 eV (74% of its binding energy). In 69 cases, VASP's r²SCAN binding energy on the same structures differed by 0.03 eV on average (0.5%).", "notes": ["The passivated site is the clean stack's own, which was built round this H.", "In each charge the search preferred forms in which the passivant stays as a cap on that atom. One with other bonds can be lower.", "The lone interstitial: In HSE06's charge +1 it brings the new bonds Ge56–H213 and Si64–H213. In HSE06's charge −1 it brings the new bond Si68–H213.", "Bare: At a level outside the gap of Si₀.₂₅Ge₀.₇₅, one of the two charges would in time give its carrier to those bands. It stays at the defect here, since this thin cell's gap is wider or its own atoms hold it.", "With the passivant: No other charge was run, as no form had an orbital at the defect that could take one in that range. This cell can't show a shallow level."], "conventions": "Edges, levels and orbitals count from each functional's own valence edge of Si₀.₂₅Ge₀.₇₅, where that layer comes nearest to the bare defect, though a lone interstitial inside that layer counts from the edge at its own place. A built-in field makes that edge vary with depth, which moves any energy that changes the charge. A binding energy is what it takes to remove the passivant, and a reaction energy is negative where passivation gives energy off. An energy at an edge or at mid-gap has the Fermi level there in Si₀.₂₅Ge₀.₇₅, and each defect in its lowest held charge. Atoms keep their numbers in the clean stack, added ones follow those, and z runs across the layers. Each near atom is at its periodic image nearest the defect, so a bond may cross the cell's edge. An IAO charge is an atom's charge in our DFT code's intrinsic atomic orbitals.", "band_edges_eV": {"HSE06": {"Si₀.₂₅Ge₀.₇₅": {"valence": 0.0, "conduction": 0.83}, "amorphous SiO₂": {"valence": -4.35, "conduction": 3.12}}, "HISS": {"Si₀.₂₅Ge₀.₇₅": {"valence": 0.0, "conduction": 1.11}, "amorphous SiO₂": {"valence": -4.92, "conduction": 3.62}}, "TASK": {"Si₀.₂₅Ge₀.₇₅": {"valence": 0.0, "conduction": 0.82}, "amorphous SiO₂": {"valence": -4.1, "conduction": 4.4}}, "r²SCAN": {"Si₀.₂₅Ge₀.₇₅": {"valence": 0.0, "conduction": 0.48}, "amorphous SiO₂": {"valence": -3.72, "conduction": 2.64}}, "G₀W₀ from HSE06, in the bulk crystal, on HSE06's scale, with no like correction to the defect's levels": {"known_error": "G₀W₀'s edges aren't shown to be better than the hybrids'. It has no vertex terms or vibrations, its gap of Si is 1.41 eV, or 26% over the 1.12 measured at room temperature, and a start from r²SCAN made seven crystals' gaps 6 to 15% narrower.", "Si₀.₂₅Ge₀.₇₅": {"valence": -0.53, "conduction": 0.48}}}, "binding_energy_eV": {"against a free H atom": {"with both in charge 0": {"HSE06": 3.25, "HISS": 3.32, "r²SCAN": 3.29}, "at the valence edge": {"HSE06": 3.25, "HISS": 3.32, "r²SCAN": 3.29}, "at mid-gap": {"HSE06": 3.05, "HISS": 3.26, "r²SCAN": 3.07}, "at the conduction edge": {"HSE06": 2.64, "HISS": 2.71, "r²SCAN": 2.83}}, "against interstitial H, as found at one place 8.6 Å into the Si₀.₂₅Ge₀.₇₅": {"at the valence edge, where HSE06 gives that the charge +1": {"HSE06": 2.14, "r²SCAN": 2.24}, "at mid-gap, where HSE06 gives that the charge −1": {"HSE06": 2.22, "r²SCAN": 2.12}, "at the conduction edge, where HSE06 gives that the charge −1": {"HSE06": 1.39, "r²SCAN": 1.64}}}, "reaction_energy_at_mid-gap_eV": {"exchanging atoms with H₂ molecules": {"HSE06": -0.79, "HISS": -1.0, "r²SCAN": -0.73}}, "effect on the gap of Si₀.₂₅Ge₀.₇₅": {"bare, it has a deep level in the gap; with the passivant, it is neutral across the gap": ["HSE06", "HISS", "r²SCAN"]}, "lowest_held_charges_as_the_Fermi_level_rises_through_that_gap": {"bare": {"HSE06": ["0", "−1"], "HISS": ["0", "−1"], "TASK": ["0", "−1"], "r²SCAN": ["0", "−1"]}, "passivated": {"HSE06": ["0"], "HISS": ["0"], "r²SCAN": ["0"]}}, "charge_transition_levels_eV": {"bare": {"+1/0": {"HSE06": -0.44, "HISS": -0.37, "TASK": -0.68}, "0/−1": {"HSE06": 0.22, "HISS": 0.5, "TASK": 0.06, "r²SCAN": 0.01}}, "passivated": "No deep level was found."}, "agreement_of_the_functionals": {"spread_of_the_binding_energy_at_mid-gap": "0.21 eV, or 7% of HSE06's binding energy", "all_give_the_reaction_with_the_elements_one_sign": true, "all_give_one_effect_on_the_gap": true}, "bare_at_mid-gap_in_HSE06": [{"charge": "−1", "net_spin_moment_mu_B": 0, "atoms": [{"atom": "Ge102", "bonds_angstrom": {"Si105": 2.449, "Si94": 2.455, "Ge91": 2.536}, "bond_angles_degrees": [95.0, 96.8, 103.3], "iao_charge": -0.31, "iao_charge_in_the_clean_stack": -0.05}], "largest_move_of_a_host_atom_angstrom": {"within 5 Å": 0.46, "beyond": 0.05}, "localised_orbitals": [{"eV": -0.25, "spin": "both", "filling": 1.0, "share_on_the_near_atoms": 0.53, "largest_shares": {"Ge102": 0.3, "Si94": 0.07}}], "included_correction_for_periodic_images_eV": 0.04}], "passivated_in_HSE06": [{"charge": "0", "net_spin_moment_mu_B": 0, "atoms": [{"atom": "Ge102", "bonds_angstrom": {"H106": 1.537, "Si105": 2.397, "Si94": 2.416, "Ge91": 2.491}, "bond_angles_degrees": [104.9, 105.4, 105.8, 108.0, 115.1, 116.9], "iao_charge": -0.05, "iao_charge_in_the_clean_stack": -0.05}, {"atom": "H106", "bonds_angstrom": {"Ge102": 1.537}, "iao_charge": -0.05, "iao_charge_in_the_clean_stack": -0.05}], "distances_across_the_defect_angstrom": {"Ge102–H106": 1.54}, "largest_move_of_a_host_atom_angstrom": {"within 5 Å": 0.0, "beyond": 0.0}, "included_correction_for_periodic_images_eV": 0.0, "near_atoms_angstrom": {"Ge102": [-0.51, 0.52, -0.24], "H106": [0.51, -0.52, 0.24], "Si94": [-1.99, -0.66, -1.74], "Ge91": [0.82, 2.14, -1.59], "Si105": [-1.53, 1.81, 1.5], "O158": [1.7, 1.54, 1.93], "O212": [-2.01, -2.77, 0.58], "O209": [-0.47, 2.91, 2.07], "O150": [-2.27, 1.13, 2.78], "Ge86": [-0.58, -2.08, -3.09], "O143": [-2.66, 2.59, 0.65], "O155": [3.09, -0.63, 2.13], "Si101": [-3.21, -2.12, -0.38], "Si133": [3.19, 0.95, 2.04], "O195": [2.66, -2.86, 1.05], "Si97": [2.84, -2.81, -0.61], "Ge89": [0.89, -3.55, -1.78], "Si90": [3.68, -0.8, -1.68], "O178": [-0.45, -3.06, 2.75]}}], "hydrogen's_vibrations_in_r²SCAN": {"charge": "0", "stretches_with_only_that_bond's_atoms_moving_per_cm": [{"bond": "Ge102–H106", "length_angstrom": 1.537, "with_H": {"harmonic": 2061, "anharmonic_fundamental": 1992}, "with_D": {"harmonic": 1468, "anharmonic_fundamental": 1433}}], "harmonic_modes_of_its_H_with_all_other_atoms_held_per_cm": [579, 633, 2049], "their_zero_point_energy_eV": {"H": 0.202, "D": 0.143}}, "run_times": ["r²SCAN relaxation in our DFT code, 40 runs (211 to 213 atoms): 55 to 1,174 s each on 16 vCPUs (AMD EPYC, AMD EPYC 9755, Intel Xeon, Intel Xeon 6975P-C, Intel Xeon Platinum 8488C).", "search of the defect's forms with the learned potential PET-MAD, 4 runs (211 to 213 atoms): 167 to 252 s each on 16 vCPUs (AMD EPYC, Intel Xeon).", "r²SCAN single point with a search for lower states in our DFT code, 7 runs (211 to 213 atoms): 135 to 776 s each on 16 vCPUs (AMD EPYC, Intel Xeon).", "r²SCAN rough single points on the proposed forms in our DFT code, 10 runs (211 to 213 atoms): 40 to 217 s each on 16 vCPUs (AMD EPYC, AMD EPYC 9R45, Intel Xeon, Intel Xeon 6975P-C).", "HSE06 relaxation in our DFT code, 6 runs (211 to 213 atoms): 237 to 476 s each on 16 vCPUs (AMD EPYC, Intel Xeon).", "HSE06 single point with a search for lower states in our DFT code, 2 runs (211 to 212 atoms): 38 to 40 s each on one H200.", "HSE06 relaxation in our DFT code, 2 runs (211 to 212 atoms): 25 to 30 s each on one H200.", "HSE06 single point with a search for lower states in our DFT code, 3 runs (211 to 212 atoms): 39 to 42 s each on one H100.", "HISS single point with a search for lower states in our DFT code, 3 runs (211 to 212 atoms): 62 to 76 s each on one H100.", "HISS single point with a search for lower states in our DFT code, 2 runs (211 to 212 atoms): 53 to 64 s each on one H200.", "TASK single point with a search for lower states in our DFT code, 4 runs (211 to 212 atoms): 130 to 435 s each on 16 vCPUs (AMD EPYC).", "relaxations with a learned potential, and not DFT, 7 runs (212 to 213 atoms): 3 to 12 s each on one shared H100.", "r²SCAN single point with a search for lower states in our DFT code (212 atoms): 18 s on one H200.", "r²SCAN displacements of hydrogen in our DFT code (212 atoms): 445 s on 16 vCPUs (AMD EPYC).", "HSE06 relaxation in our DFT code, 3 runs (213 atoms): 522 to 604 s each on 32 vCPUs (Intel Xeon).", "HSE06 single point with a search for lower states in our DFT code, 3 runs (213 atoms): 597 to 762 s each on 32 vCPUs (AMD EPYC, Intel Xeon)."]}